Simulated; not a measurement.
{"formula": "PdAs2F8", "space_group": "C2/m", "property": "effective masses", "method": {"name": "r²SCAN+rVV10 without spin–orbit coupling or phonons, as the bare bands' conductivity masses, averaged over each edge's carriers at 300 K", "program": "The DFT code and BoltzTraP2 26.3.1"}, "notes": ["A carrier's mass is the harmonic mean over directions.", "The distance to the next band is the least at one k-point, among the states within 0.1 eV of the edge.", "A density-of-states mass gives the effective density of states at 300 K, and can lie under the conductivity mass where a band isn't parabolic.", "Values are capped at 50 mₑ. A heavier mass is only rough, and the interpolation's noise can make it far too light.", "Coordinates of k are in the reciprocal axes of the conventional cell."], "caution": "Some of these results are doubtful; see the notes after them.", "structure": {"cell": {"a": 11.231, "b": 6.665, "c": 5.179, "beta": 120.99}, "sites": [["Pd", "2a", 0, 0, 0], ["As", "4i", 0.3305, 0, 0.9339], ["F", "4i", 0.1642, 0, 0.6233], ["F", "4i", 0.4036, 0, 0.7044], ["F", "8j", 0.1516, 0.1974, 0.0901]], "relaxed_in": "r²SCAN+rVV10", "starting_structure": "a calculated one from the Alexandria database"}, "values": {"electron_mass_mₑ": 1.7, "electron_masses_by_direction_mₑ": {"along b": 0.82, "along a": 1.9, "normal to the ab plane": "over 50"}, "electron_density_of_states_mass_mₑ": 4.2, "effective_density_of_conduction_states_at_300_K_per_cm3": 2.2e+20, "conduction_bottom_at": "zone-boundary point k = (0, 0, 0.5)", "distance_to_the_next_conduction_band_eV": 3.96, "hole_mass_mₑ": 11, "hole_masses_by_direction_mₑ": {"along b": 7.9, "at 12° from the normal to the ab plane": 8.5, "at 12° from a": 27}, "hole_density_of_states_mass_mₑ": 9.2, "effective_density_of_valence_states_at_300_K_per_cm3": 7e+20, "valence_top_at": "zone-boundary point k = (0, 0, 0.5)", "distance_to_the_next_valence_band_eV": 0.41}, "ground_state": {"method": "r²SCAN+rVV10", "program": "dft", "energy_above_hull_meV_per_atom": 132, "magnetic_order": "none"}, "notes_on_the_results": {"notes": ["Electrons, whose edge lies at the zone-boundary point k = (0, 0, 0.5): 0.82 mₑ along b, 1.93 along a and 290 normal to the ab plane, with a harmonic mean of 1.73. Their density-of-states mass, with all bands and valleys, is 4.24 mₑ. At the edge's own wavevector, the next band lies 4.14 eV higher. Among the states within 0.1 eV of the edge, that vertical distance falls to about 3.96 eV.", "The gap of these bands, 0.95 eV, is well under HSE06's with spin–orbit coupling, 2.74, so their edges may be other states than the real ones, or have other shapes.", "The remaining notes are on the crystal's structure and ground state.", "The crystal's relaxation moved far from the starting structure.", "In our tests on compounds of Rh, Ir, Pd, Pt or Au with oxygen or a halogen, so narrow a gap in r²SCAN+rVV10 was typically 45 to 65% narrower than HSE06's, which may itself be too wide."], "on_the_method": {"known_error": "We have no test on bands as narrow as its holes', whose masses depend strongly on the functional, and whose real carriers often hop as small polarons."}}, "run_times": {"this_property": ["r²SCAN+rVV10 single point with band energies, 5 runs (11 atoms, 144 k-points): from 11 s (bands at 112 k-points) to 13 s (bands at 320 k-points) on 16 vCPUs (AMD EPYC), summing to 62 s.", "BoltzTraP2, band interpolation and Boltzmann transport (11 atoms, 3 bands, 633 irreducible k-points): 9 s on 4 vCPUs (AMD EPYC).", "Together these used 17 vCPU-minutes."]}}